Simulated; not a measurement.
{"formula": "Fr2ZrW3O12", "space_group": "C2", "property": "point defect", "of": {"defect": "interstitial O"}, "method": {"name": "DD-RSH-CAM supercell at one k-point, with the atoms held where r²SCAN left them after a search in PBEsol, and corrected for its size", "program": "VASP 6.6.1, with our DFT code for the band gap and the permittivities, and pydefect 0.10.1 for the correction", "known_error": "This sort of defect wasn't checked systematically, but donors' levels deeper than 0.1 eV were 0.4 eV from measured ones on average, and anion vacancies' 0.2 eV."}, "notes": ["Charges from +4 to −2 were calculated, in a supercell of 72 atoms whose images lie 10.5 Å apart. There, at one mean-value k-point, away from Γ, VASP relaxed 24 defect structures with PBEsol, and then, with r²SCAN, the best at each charge that the defect held. A relaxation stops, often at its first step in the second functional, once it is predicted to gain under 4 meV more in the first or 8 meV in the second, and that gain is counted. One that runs out of steps may have up to 50 meV left. The size correction (after Kumagai and Oba) uses a static permittivity of 19 to 26 by axis.", "Only its likeliest places were calculated, so a lower one may have been missed.", "The remaining notes are on the crystal's structure and ground state.", "Nearly all the compounds of Fr from which the hull is built are copies of like elements' compounds, so a missing competing phase is likelier than usual.", "In a wide-gap oxide of Ti, V, Nb, Ta, Mo or W, the gap in r²SCAN is typically 0 to 15% below the measured edge of absorption, by our tests."], "caution": "Some of these results are doubtful; see the notes after them.", "values": {"stable_charges": null, "transition_levels": null}, "structure": {"cell": {"a": 12.809, "b": 7.478, "c": 7.409, "beta": 124.93}, "sites": [["Fr", "4c", 0.1274, 0, 0.3775], ["Zr", "2a", 0, 0.5262, 0], ["W", "2b", 0, 0.4798, 0.5], ["W", "4c", 0.247, 0.735, 0.9796], ["O", "4c", 0.0617, 0.5257, 0.3288], ["O", "4c", 0.1214, 0.3238, 0.689], ["O", "4c", 0.1275, 0.6922, 0.6924], ["O", "4c", 0.1316, 0.3288, 0.0577], ["O", "4c", 0.1354, 0.718, 0.0659], ["O", "4c", 0.1901, 0.0125, 0.9399]], "relaxed_in": "r²SCAN", "starting_structure": "a guess, made by putting other elements into another crystal's structure, with its cell estimated from like compounds, by learned potentials and a fit to DFT's volumes"}, "ground_state": {"method": "r²SCAN", "program": "our DFT code", "energy_above_hull_meV_per_atom": 0, "magnetic_order": "none"}, "notes_on_the_results": {"notes": ["VASP then ran DD-RSH-CAM on eight of the defect's structures and on the perfect cell, with the atoms held. Those are the states that were stable in r²SCAN or might become so, and the hybrid hasn't tested any other charge. The valence-band top is the perfect cell's highest level, moved by r²SCAN's step from its k-point to the true top, and the gap of 5.6 eV is DD-RSH-CAM's by our DFT code. These values leave out spin–orbit coupling, which narrows the ground state's gap by 0.05 eV. DD-RSH-CAM's share of exact exchange falls from 100% at short range to 23% at long range, which is the inverse of the crystal's electronic permittivity, and is half way between at 0.4 Å. Where a band edge is made of d levels whose shell isn't full, DD-RSH-CAM's gap can be far too wide: by 1 to 3 eV in the monoxides from MnO to NiO (Liu et al., 2020, J. Phys.: Condens. Matter 32, 015502). In our tests it is 0.7 eV too wide in TiO₂, whose shell is empty, and in LiCoO₂, whose cobalt has no moment, it is 6.5 eV where HSE06 gives 4.2.", "Its levels in DD-RSH-CAM aren't settled, since not every run finished soundly.", "Counting from the valence-band top, the study from r²SCAN's energies, in HSE06's gap of 4.4 eV, has (+3/+2) at 1.01 eV; (+2/+1) at 1.44 eV; (+1/0) at 1.58 eV; (0/−2) at 2.52 eV. That puts (+3/+2) 3.37 eV, (+2/+1) 2.95 eV, (+1/0) 2.80 eV and (0/−2) 1.86 eV below HSE06's conduction-band bottom.", "These further numbers aren't settled. By DD-RSH-CAM's own states, at +3, +2, +1, 0, −1 and −2, (+3/+2) lies 1.76 eV above the valence-band top, (+2/+1) lies 2.38 eV above the valence-band top, (+1/0) lies 2.68 eV above the valence-band top, the metastable (−1/−2) lies 2.77 eV above the valence-band top and (0/−2) lies 1.87 eV below the conduction-band bottom."]}, "run_times": {"this_property": ["Our DFT code, r²SCAN DFPT permittivity and Born charges with their ground state (18 atoms, 3×3×3 k-mesh, 4×4×4 k-mesh for the field's response in a reduced basis): 3.5 min on 16 vCPUs (Intel Xeon).", "Our DFT code, RPA@r²SCAN dielectric matrix at one q-point with its ground state (18 atoms, 4 k-points, 1,214 empty bands, 150 eV screening cutoff): 60 s on 16 vCPUs (Intel Xeon).", "Our DFT code, DD-RSH-CAM single point (18 atoms, 16 k-points): 54 s on 16 vCPUs (Intel Xeon).", "Our DFT code, DD-RSH-CAM's screened stand-in single point with band energies (18 atoms, 16 k-points, bands at 2 k-points): 2.1 min on 16 vCPUs (Intel Xeon).", "Our DFT code, r²SCAN single point (18 atoms, 3×3×3 k-mesh): 34 s on 4 vCPUs (Intel Xeon).", "Our DFT code, HSE06 single point with band energies (18 atoms, 16 k-points, bands at 2 k-points): 1.7 min on 16 vCPUs (Intel Xeon).", "Our DFT code, r²SCAN single point with band energies (18 atoms, 4×4×4 k-mesh, bands at 4 k-points): 93 s on 4 vCPUs (Intel Xeon).", "Our DFT code, r²SCAN DFPT Γ-point phonons, permittivity and Born charges with their ground state (18 atoms, 3×3×3 k-mesh, 4×4×4 k-mesh for the field's response in a reduced basis): 8.2 min on 16 vCPUs (AMD EPYC).", "pydefect, finite-size charge corrections, 40 runs: 1 to 4 s each on 4 vCPUs, summing to 99 s.", "Its runs, timed or not, include those on the perfect crystal, and the semilocal search for the defect's structures."]}}